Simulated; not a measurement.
{"formula": "KNaGeO3", "space_group": "Pna2_1", "property": "dielectric response", "method": {"name": "r²SCAN perturbation theory, at 0 K", "program": "dft", "known_error": "In our tests against measurements, in r²SCAN, electronic permittivities of main-group and closed-shell compounds were typically 4% too high (65 crystals), and static ones under 20 were 4% off (85, mostly measured at room temperature)."}, "notes": ["The indices and the reflectance, at normal incidence, hold well below the gap and above the vibrations, and the polarisability is by Clausius and Mossotti's relation. A single permittivity is a mean over directions, and the single index and the reflectance follow from the mean electronic permittivity. The principal indices are listed lowest first, and the birefringence is their spread.", "Tensors have x along a and y in the plane of a and b, and a Born tensor is that of the atom at its site's listed position, with a row for each direction of the field. An element's sites are numbered in the structure's order.", "The listed frequencies are harmonic, at Γ and transverse, with each degenerate set given once. Stability away from Γ wasn't calculated.", "The static permittivity is for a cell that keeps its shape, so it leaves out any part from a piezoelectric strain.", "The remaining notes are on the crystal's structure and ground state.", "The gap in r²SCAN is typically 20 to 30% too narrow, by our tests."], "structure": {"cell": {"a": 6.89, "b": 10.643, "c": 4.765}, "sites": [["K", "4a", 0.1153, 0.2351, 0], ["Na", "4a", 0.1221, 0.9175, 0.0165], ["Ge", "4a", 0.1296, 0.5501, 0.9772], ["O", "4a", 0.0839, 0.531, 0.6031], ["O", "4a", 0.1341, 0.7078, 0.0444], ["O", "4a", 0.1633, 0.9614, 0.5352]], "relaxed_in": "r²SCAN", "starting_structure": "a calculated one from the Materials Project"}, "values": {"static_permittivity": 8.43, "electronic_permittivity": 2.69, "ionic_permittivity": 5.74, "refractive_index": 1.64, "principal_refractive_indices": [1.633, 1.645, 1.645], "birefringence": 0.012, "reflectance_below_the_gap": 0.059, "electronic_polarisability_Å3_per_formula_unit": 7.52, "static_permittivity_tensor": [[9.96, 0, 0], [0, 6.09, 0], [0, 0, 9.25]], "electronic_permittivity_tensor": [[2.67, 0, 0], [0, 2.71, 0], [0, 0, 2.7]], "born_charges_e": [{"site": "K", "mean": 1.18, "tensor": [[1.16, -0.05, -0.01], [-0.13, 1.22, 0.01], [-0.01, 0.02, 1.15]]}, {"site": "Na", "mean": 1.06, "tensor": [[1.12, 0.03, 0.01], [0.01, 1.05, -0.02], [0.03, 0.01, 1.02]]}, {"site": "Ge", "mean": 2.91, "tensor": [[2.77, 0.1, 0.33], [0.03, 2.78, 0.18], [-0.23, -0.12, 3.18]]}, {"site": "O1", "mean": -1.84, "tensor": [[-1.74, -0.37, -0.49], [-0.3, -1.34, -0.24], [-0.61, -0.35, -2.45]]}, {"site": "O2", "mean": -1.64, "tensor": [[-1.35, -0.11, -0.06], [0.02, -2.09, -0.15], [0.03, -0.12, -1.49]]}, {"site": "O3", "mean": -1.66, "tensor": [[-1.96, -0.37, 0.12], [-0.29, -1.62, 0.01], [0.07, 0.06, -1.4]]}], "infrared_active_frequencies_cm-1": [55, 66, 76, 86, 93, 96, 101, 111, 116, 119, 135, 153, 155, 156, 161, 168, 183, 191, 197, 198, 212, 213, 213, 233, 234, 241, 245, 262, 269, 271, 288, 309, 318, 320, 343, 344, 346, 393, 421, 464, 556, 558, 691, 721, 727, 772, 783, 794, 814, 827, 847], "permittivity_that_each_adds": [0.02, 0.04, 0.7, 0.01, 0.02, 0.13, 0.73, 0.19, 0.43, 0.45, 0.02, 0.09, 0.59, 0.0, 0.0, 0.08, 0.01, 0.0, 0.0, 0.04, 0.0, 0.0, 0.0, 0.0, 0.3, 0.01, 0.13, 0.0, 0.0, 0.13, 0.49, 0.2, 0.08, 0.08, 0.03, 0.0, 0.0, 0.13, 0.0, 0.14, 0.01, 0.06, 0.11, 0.14, 0.0, 0.0, 0.06, 0.0, 0.07, 0.0, 0.0], "other_optical_frequencies_cm-1": [71, 91, 124, 132, 160, 162, 181, 197, 224, 252, 274, 289, 320, 362, 463, 691, 778, 850], "highest_polar_longitudinal_frequency_cm-1": 868}, "ground_state": {"method": "r²SCAN", "program": "dft", "energy_above_hull_meV_per_atom": 0, "magnetic_order": "none"}, "notes_on_the_results": {"notes": ["Of the 5.74 that the ions add to the mean permittivity, 0.73 comes from the vibration at 101 cm⁻¹ (kinetic energy 73% K and 15% Ge), 0.70 from that at 76 cm⁻¹ (68% O and 16% Na) and 0.59 from that at 155 cm⁻¹ (76% K, 12% O and 11% Ge). The polar vibrations' mean frequency, weighted by what each adds and taken over inverse squares, is 128 cm⁻¹.", "The lowest optical vibration's kinetic energy is 40% Ge, 31% O and 25% Na, and the highest one's 83% O and 16% Ge."]}, "run_times": {"this_property": ["r²SCAN DFPT Γ-point phonons, permittivity and Born charges with their ground state (24 atoms, 36 k-points, further k-points of its own for the field's response): 79 s on 16 vCPUs (AMD EPYC)."]}}